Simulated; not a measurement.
{"formula": "AlHf4N2S", "space_group": "P-6m2", "property": "optical response and colour of a metal", "method": {"name": "r²SCAN", "program": "dft", "known_error": "In our tests on 21 metals, its reflectance near 633 nm missed the measured one by 4 percentage points in the median, but by 19 to 28 in copper, TiN and AuAl₂, and in an earlier test by 38 in VN."}, "notes": ["The spectrum is that of independent particles, without local fields or spin–orbit coupling. The free electrons' damping isn't calculated, but taken as 0.1 eV. The transitions between bands are smeared by 0.1 eV, and their lifetimes, which would smooth peaks and dips, are left out.", "A reflectance is a flat surface's at normal incidence, and the colour is that of its mirror reflection in daylight. They and ε are means over polarisations. The film is free-standing and has that mean ε, and the sunlight is AM1.5G. The sphere is far smaller than the wavelength, and a value for a range is a mean over photon energy.", "The lowest plasmon is taken as the first energy at which ε₁ rises through zero with an ε₂ under 2, or under 5 if that zero is sharp. The strongest peak of energy loss can lie far higher. Over 8 eV ε₁ often grazes zero, so the plasmon can be many eV wide, and another zero could have counted. Its energy hasn't been tested against measurement."], "structure": {"cell": {"a": 3.249, "c": 13.114}, "sites": [["Al", "1a", 0, 0, 0], ["Hf", "2g", 0, 0, 0.3615], ["Hf", "2h", "1/3", "2/3", 0.1725], ["N", "2i", "2/3", "1/3", 0.2658], ["S", "1d", "1/3", "2/3", 0.5]], "relaxed_in": "r²SCAN", "starting_structure": "a calculated one from the Open Quantum Materials Database"}, "values": {"unscreened_plasma_energy_of_free_electrons_eV": 4.18, "least_unscreened_plasma_energy_over_polarisations_eV": 2.78, "polarisation_of_plasmon_and_onset": "across c", "lowest_plasmon_eV": 19.25, "interband_onset_eV": null, "reflectance_percent": {"450 nm": 54, "550 nm": 52, "633 nm": 53, "650 nm": 53}, "permittivity_at_633_nm": {"ε1": 0.1, "ε2": 19}, "interband_ε2": {"0.5 eV": 51, "0.75 eV": 38, "1 eV": 32, "1.25 eV": 32, "1.5 eV": 21, "2 eV": 18, "3 eV": 14, "5 eV": 6.7}, "colour_CIELAB": {"L*": 77, "a*": 1, "b*": -2, "C*": 2}, "sunlight_absorbed_by_an_opaque_piece_percent": 42, "daylight_through_a_10_nm_film_percent": 24, "width_of_hyperbolic_range_eV": 0.0, "absorption_of_a_small_sphere_in_water_um2_per_um3": {"400 to 700 nm": 15, "700 to 1350 nm": 5.6}, "mean_interband_ε2_from_800_to_2500_nm": 33}, "ground_state": {"method": "r²SCAN", "program": "dft", "energy_above_hull_meV_per_atom": 104, "magnetic_order": "none"}, "notes_on_the_results": {"notes": ["The free electrons' plasma energy is 4.18 eV (4.7 across c and 2.8 along c). The plasmon is given for light polarised across c, where the crystal conducts best. That polarisation's ε₁ first rises through zero at 0.98 eV, but with an ε₂ of 31 that is too damped to count as a plasmon. The lowest zero that is sharp, or has little loss, is the plasmon at 19.25 eV.", "For light polarised across c, the ε₂ of the transitions between bands is already over 1 at 0.3 eV, the lowest energy that is looked at, so no onset is given. A clear window, in which it stays under 1 just above the plasmon, is looked for only where the plasmon lies under 5 eV.", "At 633 nm, by axis, ε is −1.5 + 19i across c and 3.3 + 18i along c. Depending on the polarisation, it reflects 54% across c and 49% along c, a contrast of 5 points.", "The absorption of a small sphere of it in water has no strong, clear peak between 0.5 and 5 eV, but rises to 63 μm² per μm³ by 5 eV. The sphere's plasmon needs ε₁ near −3.5 and a small ε₂.", "From 1.58 eV to 2.72 eV, ε₁ is negative for one polarisation and positive for another, and that is the widest of several such stretches. But to count as hyperbolic it has to be larger in size than ε₂ in both, and no such range is 0.05 eV wide. Within that stretch it comes nearest at 2.59 eV, where ε is −2.0 + 17i across c and 2.5 + 20i along c."]}, "run_times": {"this_property": ["r²SCAN single point with independent-particle optics (8 atoms, 676 k-points, 120 bands, k·p interpolation between the k-points): 1.8 min on 4 vCPUs (AMD EPYC)."]}}